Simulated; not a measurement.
{"formula": "Ce3GeO8", "space_group": "I-42m", "property": "spin–orbit splittings at the band edges", "method": {"name": "r²SCAN with spin–orbit coupling", "program": "dft", "known_error": "In our tests on 11 semiconductors with no atom heavier than tellurium, r²SCAN's split-off energies were typically 5% under the measured ones (in Carrier and Wei, arXiv:cond-mat/0403409), while its gaps are usually too narrow, and its spin splittings have had only one test against measurement (Sakano et al., arXiv:1205.3005)."}, "notes": ["The bands, and so the gap, were made self-consistent with spin–orbit coupling, with no atom moved.", "Coordinates of k are in the reciprocal axes of the conventional cell.", "The remaining notes are on the crystal's structure and ground state.", "The gap in r²SCAN is typically 20 to 30% too narrow, by our tests."], "structure": {"cell": {"a": 5.333, "c": 11.023}, "sites": [["Ce", "2a", 0, 0, 0], ["Ce", "4d", 0, 0.5, 0.25], ["Ge", "2b", 0, 0, 0.5], ["O", "8i", 0.1942, 0.1942, 0.1553], ["O", "8i", 0.1981, 0.1981, 0.4101]], "relaxed_in": "r²SCAN", "starting_structure": "a calculated one from the Alexandria database"}, "values": {"r²SCAN_gap_without_the_coupling_eV": 2.03, "r²SCAN_gap_with_the_coupling_eV": 1.87, "valence_top_at": "near k = (0.57, 0, 0)", "conduction_bottom_at": "near k = (0.38, 0.02, 0.98)", "valence_spin_splitting_meV": 21, "conduction_spin_splitting_meV": 47}, "ground_state": {"method": "r²SCAN", "program": "dft", "energy_above_hull_meV_per_atom": 54, "magnetic_order": "none"}, "notes_on_the_results": {"notes": ["Without the coupling, neither edge is a threefold level that lies clear of the other bands, so no split-off energy is given.", "Spins at the valence edge: the band's two branches lie 21 meV apart. The edge is a valley away from the k-points at which time reversal makes them meet, so it has no linear coefficient. Of such points the band comes nearest to the edge at the zone-boundary point k = (0, 0, 1), 76 meV lower, near which its branches part by 2αk, with α of 0.06 eV Å across [0 0 1] and next to nothing along it.", "Spins at the conduction edge: the band's two branches lie 47 meV apart. The edge is a valley away from the k-points at which time reversal makes them meet, so it has no linear coefficient. Of such points the band comes nearest to the edge at the zone-boundary point k = (0.5, 0, 0.5), 24 meV higher, near which its branches part by 2αk, with α of 0.13 eV Å along [3 0 −1] and next to nothing across it."]}, "run_times": {"this_property": ["r²SCAN+SOC single point with band energies (12 atoms, 75 k-points, with a search for the band edges over many further k-points): 29 s on 16 vCPUs (Intel Xeon)."]}}